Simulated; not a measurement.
{"step": "CHCCHC* → 2 CHC*", "face": "Ru(0001)", "about": "Part of a network of reactions for the thermal atomic layer deposition of Ru on itself. The slab was cut from the crystal at rev-vdW-DF2's lattice (a = 2.711, c = 4.276 Å), and is 6.4 Å thick, with its lowest 50% of atoms held. In rev-vdW-DF2's tests of this slab with Cl, CO and an adatom, a finer k-mesh than the energies' moved an energy of adsorption by up to 0.01 eV (0.5%), a wider cell (where the site was the same) by 0.01 eV (0.6%), and more held layers by 0.07 eV (3.3%), where the percentages are of those energies' mean size.", "method": "Plane-wave PAW DFT in our DFT code. rev-vdW-DF2 made the structures and vibrations, from starts that learned potentials proposed, and r²SCAN+rVV10, optB88-vdW and RPBE are single points on those structures. optB88-vdW is close kin to rev-vdW-DF2, so their agreement shows little, and RPBE has no dispersion, so it binds large fragments too weakly. A star marks what is adsorbed. Each fragment is alone in its cell on a clean face, where a film that grows is crowded and rough. Energies are electronic, with no zero-point energy unless they say so. The slab is Ru64, with its lowest 32 atoms held, in a cell of 1.02 nm² by 22.5 Å, with a dipole correction. Its k-mesh is 2×2 shifted for structures and 3×3 shifted for energies, which are extrapolated from a Gaussian smearing of 0.2 eV. Each energy had a search for lower electronic states. rev-vdW-DF2's also tested for a magnet, and the other methods have spin only where it found one. Wavenumbers are with the slab held still, so by the reduced mass the stretch of a bond to one of its atoms is too low, by up to about half where that atom is much the lighter. Reactants and products are each at their lowest found, and apart, from runs that aren't among those timed here. Atoms count as bonded within 1.22 times the sum of their covalent radii plus 0.1 Å, and hollows of different stacking aren't told apart.", "search": "The learned potential PET-MAD began 18 scans and 40 guesses with the bonds half made, and refined the lowest, which it also tried at 24 other places. Another learned potential climbed from 32 copies of the lowest tops. DFT tried 3 of the lowest paths, and a lower one may exist. Moves between sites and conformers are taken to be faster than the step. One calculator jumped between all these structures, which is the likely cause of any warning on its trajectory's energy.", "known_errors": ["Against 15 barriers of small molecules on Ru, Rh, Ir and NiAl, derived from measurements (three are those of functionals that match molecular beams, one of them RPBE), the mean absolute error was 0.41 eV (46% of the mean size) in rev-vdW-DF2, 0.50 (55%) in r²SCAN+rVV10, 0.35 (39%) in optB88-vdW and 0.16 (18%) in RPBE. On average rev-vdW-DF2 put the 7 from the gas 0.56 eV (77%) too low, the 5 splittings on the surface 0.29 eV (31%) too low and the 3 recombinations 0.28 eV (22%) too high. In rev-vdW-DF2, 29 differences between them of over 0.2 eV (0.87 on average) were 58% off, and 86% had the right sign. So rev-vdW-DF2 missed our pass mark (0.2 eV and 25%, with differences under 50% off and 85% right in sign). RPBE met it. Trends between faces are barely tested. No measured case had a halogen, a precursor or a large ligand, or was on Mo or a silicide.", "A random 162 steps were searched again on PET-MAD alone, about three times as hard and from another seed. In rev-vdW-DF2 its top was over 0.1 eV lower (about 14% of a typical barrier) in 24, and that much higher in 11. Only 10 of the lower ones were converged saddles that lead to the products, and those were at most 0.5 eV lower.", "As a test of the program alone, VASP made r²SCAN+rVV10 single points on the same structures for 1099 steps of smaller fragments without spin. Its barriers differed from our DFT code's by a mean 0.004 eV (0.6% of their mean size), and by at most 0.03."], "outcome": "The top is a saddle that was converged on DFT's forces, with a negative curvature along its mode. DFT relaxations from its two sides gave the structures before and after it. Those could stop at 0.05 eV/Å, so either may be a shelf and no true minimum.", "top_above_the_reactants_eV": {"rev-vdW-DF2": 1.23, "r²SCAN+rVV10": 1.24, "optB88-vdW": 1.31, "RPBE": 1.3, "range": "0.08 eV, 6% of their mean size (0.08 eV without RPBE)"}, "reaction_energy_eV": {"rev-vdW-DF2": -0.01, "r²SCAN+rVV10": -0.11, "optB88-vdW": 0.06, "RPBE": 0.03, "range": "0.17 eV, of values near zero (0.17 eV without RPBE)", "signs": "differ"}, "rates": {"about": "By transition-state theory, at kT/h over the highest in free energy of the top and the two sides, with no tunnelling, diffusion or count of equivalent paths. Where two fragments meet, a constant is per site, and is to be multiplied by both coverages. The adsorbate's atoms vibrate harmonically on a rigid slab, with imaginary modes and those under 50 cm⁻¹ raised to that, which understates the entropy of what is loosely bound.", "°C": [200, 300, 400], "forward": {"rev-vdW-DF2_zero_point_change_to_the_top_eV": -0.1, "rev-vdW-DF2_prefactor_over_the_top_at_300_°C_per_s": "1.7e+13", "log10_rate_constant_per_s": {"rev-vdW-DF2": [1.1, 3.3, 4.8], "r²SCAN+rVV10": [1.0, 3.2, 4.8], "optB88-vdW": [0.3, 2.7, 4.3], "RPBE": [0.3, 2.7, 4.3], "range": [0.8, 0.6, 0.5], "range_without_RPBE": [0.8, 0.6, 0.5]}}, "backward": {"rev-vdW-DF2_zero_point_change_to_the_top_eV": -0.01, "rev-vdW-DF2_prefactor_over_the_top_at_300_°C_per_s": "8.0e+12", "log10_rate_constant_per_s": {"rev-vdW-DF2": [-0.2, 2.1, 3.7], "r²SCAN+rVV10": [-1.4, 1.1, 2.9], "optB88-vdW": [-0.3, 2.0, 3.7], "RPBE": [-0.6, 1.8, 3.5], "range": [1.2, 1.0, 0.8], "range_without_RPBE": [1.2, 1.0, 0.8]}}}, "in_rev-vdW-DF2": {"apart": {"CHCCHC*": "C to 3 Ru; C to 1 Ru; C to 2 Ru (×2)", "CHC*": "C to 3 Ru (×2)"}, "along_the_path": {"before": {"eV_against_the_top_on_the_structures_mesh": -0.78, "parting_C2–C4_Å": 1.45, "bonded": "C to 3 Ru; C to 1 Ru; C to 2 Ru (×2)"}, "top": {"eV_against_the_top_on_the_structures_mesh": 0.0, "parting_C2–C4_Å": 1.9, "bonded": "C to 3 Ru (×3); C to 2 Ru"}, "after": {"eV_against_the_top_on_the_structures_mesh": -0.46, "parting_C2–C4_Å": 2.58, "bonded": "C to 3 Ru (×3); C to 2 Ru"}}, "at_the_top": {"bonds_to_the_slab_Å": {"C1–Ru(s)": [1.95, 2.11, 2.11], "C2–Ru(s)": [2.24, 2.34], "C4–Ru(s)": [2.04, 2.05, 2.11], "C5–Ru(s)": [2.19, 2.23, 2.29]}, "own_bonds_Å": {"C1–C2": 1.37, "C2–H3": 1.09, "C2–C4": 1.9, "C4–C5": 1.4, "C5–H6": 1.09}, "bader_charge_e": -1.25, "bader_charges_e": {"C1": -0.47, "C2": -0.19, "H3": 0.13, "C4": -0.47, "C5": -0.34, "H6": 0.09}, "work_function_eV": {"clean": 5.3, "with_it": 4.78}, "d_band_centre_of_the_bonded_atoms_when_clean_eV": -1.46, "largest_move_of_a_slab_atom_Å": 0.16, "wavenumbers_cm-1": "360i 241 251 274 343 364 425 455 463 496 691 718 894 989 1221 1311 3036 3095", "structure_Å": "C1 0.00 0.00 1.32; C2 -0.05 -1.27 1.85; H3 -0.22 -1.61 2.87; C4 1.25 -2.53 1.30; C5 1.34 -3.89 1.63; H6 1.33 -4.33 2.63; Ru(s) -1.41 -0.97 0.09; Ru(s) 1.45 -0.90 0.09; Ru(s) 0.01 1.50 0.08; Ru(s) -0.13 -3.36 0.02; Ru(s) 2.77 -3.31 0.07; Ru(s) 1.37 -5.57 0.06"}}, "run_times": ["a search for a fragment's poses with the learned potential PET-MAD (70 atoms): 201 s on 16 vCPUs (AMD EPYC).", "a search for a step's saddles with the learned potential PET-MAD (70 atoms): 937 s on 16 vCPUs (AMD EPYC).", "rev-vdW-DF2 search for a saddle and its ends in our DFT code, with the learned potential PET-MAD choosing the steps (70 atoms): 411 s on 16 vCPUs (AMD EPYC).", "rev-vdW-DF2 relaxation of a slab in our DFT code (64 atoms): 29 s on 16 vCPUs (AMD EPYC).", "rev-vdW-DF2 single point on a slab in our DFT code, with a search for lower electronic states, 3 runs (64 to 70 atoms): 16 to 513 s each on 16 vCPUs (AMD EPYC, Intel Xeon).", "r²SCAN+rVV10 single point on a slab in our DFT code, with a search for lower electronic states, 2 runs (64 to 70 atoms): 114 to 130 s each on 16 vCPUs (AMD EPYC).", "optB88-vdW single point on a slab in our DFT code, with a search for lower electronic states, 2 runs (64 to 70 atoms): 32 to 39 s each on 16 vCPUs (AMD EPYC).", "RPBE single point on a slab in our DFT code, with a search for lower electronic states, 2 runs (64 to 70 atoms): 24 to 36 s each on 16 vCPUs (AMD EPYC).", "searches for saddles and their ends with a learned potential, and not DFT (70 atoms): 15 s on one shared H100.", "rev-vdW-DF2 force constants of an adsorbate by finite differences in our DFT code (70 atoms): 384 s on 16 vCPUs (AMD EPYC)."]}